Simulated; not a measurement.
{"material": "amorphous Hf₃₅Lu₃₄Zr₃₁ oxide", "nominal_atomic_percent": {"Hf": 12.37, "Lu": 12.01, "O": 64.66, "Zr": 10.95}, "how_its_cells_were_made": "The learned potential PET-MAD-S 1.6 cooled 6 melts of about 100 atoms (starting temperature 4300 to 4500 K) at 96 to 300 K/ps, with its pressure corrected to DFT's, to 45% of their starting temperature, and then to 300 K in a few ps. VASP, in r²SCAN+rVV10 without spin, then relaxed each glass's atoms and volume at 0 K. Springs kept the hot anions from pairing. So fast a quench leaves more disorder than a real glass has, and the composition may really crystallise or unmix.", "cell": "Number 3 of 5. One cell's values scatter about the glass's.", "atoms_in_the_cell": {"Hf": 12, "Lu": 12, "O": 64, "Zr": 11}, "structure": {"method": "A learned potential's quench, last relaxed in r²SCAN+rVV10 by our DFT code.", "cubic_cell_side_angstrom": 10.729, "positions_angstrom": {"Hf": [[9.04, 8.61, 8.07], [3.34, 2.5, 5.09], [9.0, 8.88, 3.78], [5.5, 2.23, 7.85], [3.19, 0.85, 10.22], [8.29, 4.68, 2.2], [0.19, 3.24, 4.56], [5.16, 4.78, 0.07], [3.6, 7.81, 0.26], [7.98, 2.7, 10.12], [3.59, 10.42, 2.36], [5.98, 8.07, 2.7]], "Lu": [[5.92, 2.14, 2.18], [0.4, 6.93, 5.87], [0.64, 9.49, 0.92], [3.1, 8.11, 4.48], [5.51, 8.69, 7.97], [7.23, 3.26, 5.11], [2.29, 8.9, 7.59], [10.71, 6.57, 9.79], [9.12, 1.08, 2.02], [5.34, 0.09, 5.21], [7.37, 6.63, 5.43], [0.93, 0.01, 4.32]], "O": [[7.9, 2.62, 3.11], [2.73, 6.79, 6.3], [5.04, 6.85, 4.49], [9.46, 6.12, 0.97], [5.56, 10.23, 3.12], [10.51, 0.66, 0.24], [7.5, 9.68, 7.04], [4.42, 3.57, 1.57], [3.11, 3.91, 6.74], [9.12, 7.72, 6.17], [6.26, 3.69, 9.27], [10.04, 10.37, 7.85], [8.61, 6.79, 8.91], [0.4, 7.78, 7.98], [4.15, 4.4, 4.49], [6.82, 1.44, 6.33], [3.28, 0.47, 4.21], [9.78, 8.53, 10.35], [2.85, 9.67, 0.43], [5.83, 4.03, 6.79], [3.97, 8.36, 2.48], [0.69, 4.97, 8.6], [4.21, 1.41, 6.56], [7.13, 8.45, 4.35], [0.07, 1.78, 3.06], [3.69, 7.95, 9.0], [2.36, 1.2, 1.47], [7.03, 6.43, 1.88], [5.6, 8.57, 0.58], [9.14, 2.01, 8.4], [2.08, 3.35, 3.42], [1.85, 9.46, 2.9], [5.99, 6.68, 7.13], [1.62, 2.42, 10.15], [9.39, 10.52, 4.96], [5.34, 2.17, 4.23], [7.58, 5.08, 4.02], [7.34, 9.01, 9.45], [1.63, 4.7, 1.31], [1.42, 7.34, 0.63], [0.23, 4.77, 5.86], [4.77, 10.47, 9.14], [8.3, 4.94, 6.67], [6.36, 6.26, 10.03], [4.21, 6.13, 1.27], [3.93, 2.36, 9.11], [6.84, 1.26, 9.08], [10.13, 9.98, 2.58], [0.82, 2.56, 7.76], [7.41, 1.12, 0.78], [9.55, 2.98, 0.84], [6.94, 3.81, 0.92], [4.27, 9.21, 6.3], [1.37, 8.98, 5.58], [9.32, 2.57, 5.74], [2.06, 6.38, 3.54], [8.79, 4.34, 9.22], [1.4, 1.87, 5.39], [7.87, 8.88, 1.91], [10.26, 4.51, 3.0], [10.18, 7.28, 3.72], [3.69, 5.05, 9.49], [4.79, 0.74, 0.87], [1.88, 10.64, 8.89]], "Zr": [[7.15, 5.31, 8.33], [3.32, 4.88, 2.72], [0.48, 6.2, 2.25], [6.28, 10.48, 10.47], [2.37, 3.79, 8.62], [4.31, 5.58, 6.13], [7.86, 7.54, 0.24], [0.23, 1.1, 9.03], [9.96, 3.88, 7.53], [8.65, 0.63, 6.66], [0.99, 2.74, 1.44]]}}, "density": {"method": "The volume that VASP's r²SCAN+rVV10 gave after the learned potential's quench.", "known_error": "It was 4% from the measured density (root mean square) in 45 oxide glasses and dense films.", "g_per_cm3": 8.43}, "thermal_conductivity": {"method": "Calculated by the harmonic theory of Allen and Feldman, in r²SCAN+rVV10 without spin, by our plane-wave PAW DFT code. That relaxed the cell's atoms again at its volume, to 0.003 eV/Å, and found its force constants by perturbation theory, at 500 eV and Γ. They were interpolated to 4×4×4 wavevectors, with the long-ranged forces of the Born charges. A mode's diffusivity sums its couplings to the others by the heat flux, and we gave that sum's delta function a Gaussian's standard deviation of 1.1 meV, which is four spacings of the lower half of the modes. The modes have Bose–Einstein statistics, and the structure is frozen at every temperature. Anharmonicity, the long free paths of sound waves, any electrons' heat and a film's interfaces are left out.", "known_error": "It usually reads low, and it failed its check on films. For about 55 bulk oxide glasses at room temperature, it gave a median 0.8 of the measured value, and 0.65 to 1.1 for eight in ten. About a quarter of those were measured as diffusivities, which we multiplied by our own heat capacities. For 19 oxide and nitride films the median was 0.8 too, but that range was 0.5 to 1.6, and it predicted the changes between one laboratory's films no better than assuming none. In–Zn and In–Ga–Zn oxides read 0.45 to 0.75, and no oxide of Hf or Zr could be checked. Other temperatures are nearly unchecked, and the cold values can be much lower still, as Si₃N₄'s was at 100 K.", "at_300_k_w_per_m_k": 0.835, "along_x_y_and_z_at_300_k_w_per_m_k": [0.857, 0.797, 0.851], "by_temperature_w_per_m_k": {"100 K": 0.396, "150 K": 0.561, "200 K": 0.685, "250 K": 0.773, "300 K": 0.835, "400 K": 0.91, "500 K": 0.951, "600 K": 0.975}}, "dielectric_response": {"method": "Perturbation theory in r²SCAN+rVV10 by our DFT code, on a shifted 2×2×2 mesh, with the ions' part from the harmonic modes at Γ. One soft mode can dominate that part in a cell.", "known_error": "These weren't themselves checked against measurements. In 356 oxide cells both constants were a median 2% above those of a method in VASP, whose static constant erred by about 25% against measured oxides. That one was 1.6 to 1.8 times too high for five of nine films with much La or Zr, and only 0.4 to 0.6 of the four highest measured constants, those of Nb₂O₅, SrTa₂O₆, LaLuO₃ and a bismuth borate.", "electronic_dielectric_constant": 4.45, "static_dielectric_constant": 20.8, "mean_born_charges_e": {"Hf": 4.99, "Lu": 3.8, "O": -2.52, "Zr": 5.07}}, "notes_on_the_results": {"remarks": ["1 of the 6 melts showed Bragg peaks at first, and ended amorphous only when cooled again, faster.", "One melt gave no relaxation. The relaxation stalled."]}, "run_times": ["r²SCAN+rVV10 relaxation, perturbation theory with a field and Allen–Feldman sums in our DFT code (99 atoms): 841 s on 16 vCPUs (AMD EPYC)."]}